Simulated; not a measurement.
{"formula": "Na4CaFe4(PO4)6", "space_group": "C2", "property": "Bader charges", "method": {"name": "r²SCAN+U (U = 2.5 eV on Fe), with Bader's analysis of the density", "program": "our DFT code", "known_error": "In our tests on over 100 crystals, our DFT code's and VASP's mean charges of an element differed by 0.01 e in the median, and by about 0.3 e at most, in perchlorates, where our DFT code's match a calculation with all the electrons."}, "notes": ["Sites are numbered by element in the order of the structure's list, and are given only where an element's atoms differ by 0.05 e or more.", "A Bader charge is not an oxidation state: in a salt it's usually smaller, and in an alloy it also counts how the atoms share the space.", "Our own script averages the atoms' charges, and gives any maximum of the density on a bond between two like atoms of a non-metal or metalloid to those atoms.", "The remaining notes are on the crystal's structure and ground state.", "In our tests on oxides, the gap in r²SCAN with a U missed measured ones by 0.5 eV on average, and was about as often too wide as too narrow.", "r²SCAN+U can choose the wrong magnetic order, or give one to a crystal that really has none."], "values": {"mean_charges_e": {"Na": 0.9, "Ca": 1.65, "Fe": 2.03, "P": 3.88, "O": -1.53}, "charges_of_unlike_sites_e": {"O1": -1.51, "O2": -1.54, "O3": -1.53, "O4": -1.5, "O5": -1.58, "O6": -1.59, "O7": -1.51, "O8": -1.51, "O9": -1.5, "O10": -1.5, "O11": -1.51, "O12": -1.51}, "mean_basin_volumes_Å3": {"Na": 8.4, "Ca": 11.6, "Fe": 7.8, "P": 2.8, "O": 14.6}}, "structure": {"cell": {"a": 12.231, "b": 12.531, "c": 6.412, "beta": 113.89}, "sites": [["Na", "2a", 0, 0, 0], ["Na", "2a", 0, 0.2742, 0], ["Na", "4c", 0.0012, 0.7735, 0.2471], ["Ca", "2b", 0, 0.531, 0.5], ["Fe", "4c", 0.2201, 0.1155, 0.8878], ["Fe", "4c", 0.2298, 0.4262, 0.3921], ["P", "2a", 0, 0.5453, 0], ["P", "2b", 0, 0.9966, 0.5], ["P", "4c", 0.2466, 0.1668, 0.3861], ["P", "4c", 0.2469, 0.3727, 0.8844], ["O", "4c", 0.0529, 0.0656, 0.7155], ["O", "4c", 0.0554, 0.472, 0.2115], ["O", "4c", 0.0941, 0.6168, 0.9666], ["O", "4c", 0.0951, 0.9211, 0.4779], ["O", "4c", 0.1215, 0.6793, 0.5594], ["O", "4c", 0.1249, 0.8532, 0.0727], ["O", "4c", 0.1788, 0.1086, 0.1573], ["O", "4c", 0.1802, 0.4328, 0.655], ["O", "4c", 0.1797, 0.2674, 0.8778], ["O", "4c", 0.1857, 0.2761, 0.3671], ["O", "4c", 0.2364, 0.4451, 0.0754], ["O", "4c", 0.2338, 0.0979, 0.5788]], "relaxed_in": "r²SCAN+U (U = 2.5 eV on Fe)", "starting_structure": "a calculated one from the Materials Project"}, "ground_state": {"method": "r²SCAN+U", "program": "our DFT code", "energy_above_hull_meV_per_atom": 0, "magnetic_order": "antiferromagnetic"}, "run_times": {"this_property": ["Our DFT code, r²SCAN+U single point with Bader charges (78 atoms, 48 k-points, spin-polarised): 6.3 min on 16 vCPUs (AMD EPYC)."]}}